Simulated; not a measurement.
{"subject": "A step of wet etching: the Si–Si bond of Si(SiH₃)(OH)₂–SiH₃, attacked in water by F⁻, with 4 further water molecules", "context": "The cluster is a free molecule that stands for one site of silicon, with no lattice to hold it. The etchant is met in ammonium fluoride and buffered HF. Clusters and etchants are crossed systematically, so this needn't be a workable etch, and one step's rate isn't a film's etch rate.", "cluster_smiles": "O[Si:1](O)([SiH3])[SiH3:2]", "etchant_smiles": "[F-:3]", "numbered_atoms": "1 is the centre, 2 leaves it, and 3 or an atom like it attacks. Protons on N, O, S and halogens are free to move, so the names are of the starting forms.", "total_charge": -1, "method": {"search": "A learned potential (OrbMol-v2), with a correction for the solvent that we fitted to DFT, searched at random for the complexes, intermediates and saddles, with protons passing directly or by way of the other molecules. It kept only paths on which the named etchant breaks the named bond, though a water may bind the centre too, and which leave the cluster's other bonds whole. So an attack by another of the molecules, on another bond or on a capping group may be faster. Most of that search ran on a quicker network that we taught to copy the potential, which then refined the lowest. All structures are closed shells, so no path by way of radicals, or of the solid's own electrons and holes, was searched.", "structures_and_vibrations": "B3LYP-D4 in PySCF, in a C-PCM continuum of water with SMD's radii (but at least 2 Å for metals), then converged the lowest candidates, followed each saddle downhill to both its ends by relaxations in short steps, and gave the vibrations, by differences of its forces. Its basis is def2-SVP on H to F, and def2-TZVP on heavier atoms without the main groups' f functions, with diffuse functions on N, chalcogens and halogens. Every structure, vibration and energy here is from DFT or beyond. ", "energies": "Final energies are single points by PySCF, in the def2-TZVPD basis with density fitting, in SMD's continuum of water at 25 °C, with SMD18's radii for Br and I and at least 2 Å for each metal. Elements past Kr have def2's scalar-relativistic core potentials, and there is no other relativity, no spin–orbit coupling and no counterpoise correction. The second continuum is C-PCM, with 1.2 times the van der Waals radii (1.32 Å for H, and at least 2.4 Å for metals) and no surface tensions. The values in a vacuum are on the same structures. There most ions with two or more negative charges don't bind their last electrons, which only the basis holds in. CCSD(T) is a composite estimate of its basis limit in a vacuum, with ωB97M-V's solvation energy added: Hartree–Fock in quadruple zeta, MP2's correlation extrapolated from triple and quadruple zeta (both by PySCF), and Psi4's DLPNO-CCSD(T) less its local MP2 in triple zeta, with its normal cut-offs, but for a tight one on pairs and looser ones on triples. The bases are jun-cc-pV(n+d)Z for H, B to F and Al to Cl, cc-pwCVnZ for the d block, and aug-cc-pwCVnZ less its highest diffuse shell for the heavier p block, with core potentials from Cu on. The d block's outer cores and the heavier p block's d shells are correlated, and other cores are frozen. On 14 small reactions of ours, the local approximation was 0.014 eV (0.6% of their mean size) from canonical CCSD(T) on average, and at most 0.04 eV (3%), and bound every complex a little too weakly. ωB97M-V was repeated in def2-QZVPPD, as a check of the basis. Psi4 repeated ωB97M-V as a second code, with PCMSolver's IEF-PCM on the same spheres, in the median of five tilings. It began from PySCF's orbitals in a small basis, and took from PySCF SMD's surface tensions and any core potentials' integrals.", "charges_and_bond_orders": "Charges, Wiberg's bond orders (both in intrinsic atomic orbitals) and frontier levels are ωB97M-V's in SMD. Atoms are numbered by their lines in that point's own structure, and angles are in degrees.", "free_energies": "A free energy adds to each method's energy the zero-point and thermal terms of a rigid rotor and harmonic oscillator, with Grimme's free-rotor entropy for soft modes, at 1 mol/L. Each state is the lowest arrangement that was found for it, with no symmetry number or entropy of conformers, so values are for one bond. Changes of conformer and of hydrogen bonds, the moves of protons away from an intermediate's centre or within the reactants' and products' complexes, and a metal's uptake of water are all taken to be fast.", "barriers_and_rates": "The barrier is the largest rise in free energy along the path, from the separate reactants, their complex, or any intermediate that is reached before that rise's top. B3LYP-D4, with estimated thermal terms, judges which minima off the path are so reached. But where such a minimum seemed deep enough to raise the barrier, and its way in lay within about 30 kJ/mol of that top, ωB97M-V at 25 °C settles it for all methods. Every method's barrier is along the path that is lowest by ωB97M-V, which needn't be its own lowest. Rates are Eyring's, with no tunnelling or recrossing. The continuum is that of pure water at 25 °C at every temperature, which is a rough stand-in for a hot or concentrated bath, and its own entropy is counted in the energy. Bringing molecules together costs a gas's entropy here, so a barrier from the separate reactants probably grows too fast with temperature, by roughly 15 kJ/mol in 100 K, and these rates give no reliable activation energy."}, "known_errors": "These calculations missed their check against measurements, in every method. On 31 measured rates of molecules in water, ωB97M-V's barriers are 13 kJ/mol (17%) off on average, which is over a hundredfold in rate. It orders 49 of 53 clearly different pairs of molecules' rates rightly, but its differences are about as far off as the measured ones are large. Against 19 etch rates of Si, Ge and their compounds, each taken as one site's barrier, it's 27 kJ/mol (30%) off, and orders only 16 of 21 clear pairs rightly, so it doesn't predict selectivities. Its 22 activation energies are 30 kJ/mol (51%) too low on average. No molecule tested an oxidation, fluoride's attack on Si, or any bond of Si or Ge but Si–O, and nothing tested HfO₂, ZrO₂, a low-k film or any III–V compound but AlN. For Si–Si and Si–H bonds, ωB97M-V's barriers are 4 kJ/mol (5%) off on average against five etch rates of silicon, in baths with no oxidant. In our own tests, three new searches in place of the one, with an earlier and less thorough way of following them up, moved 102 barriers by 4 kJ/mol (6%) on average, 13 of them by over 10, and by at most 26. Converging and vibrating the structures again in a triple-zeta basis on every atom moved 21 smaller cases' barriers by 1.2 kJ/mol (1.4%) on average, and by at most 4. The forces leave out the grid's response. Adding it, on a finer grid, moved 34 structures' free energies by 0.3 kJ/mol on average (0.4% of a typical barrier), and by at most 3.", "separate_reactants": {"about": "The zero of every level is the cluster alone at 1 mol/L, and the etchant together with its waters at 1 mol/L, each in the continuum. The etchant's waters are arranged as in a further search, for forms with fewer hydrogen bonds, whose softer vibrations lower the free energy. ", "cluster": {"centre": "Si2", "centre's_charge": 1.08, "centre's_neighbours": [{"atoms": "Si2–Si5", "group": "SiH₃, which leaves", "length_ang": 2.353, "bond_order": 0.93, "charge": 0.33}, {"atoms": "Si2–O1", "group": "OH", "length_ang": 1.664, "bond_order": 0.75, "charge": -0.91, "hydrogen_bonds_accepted": 0, "angle_from_the_leaving_atom": 111}, {"atoms": "Si2–O3", "group": "OH", "length_ang": 1.664, "bond_order": 0.75, "charge": -0.91, "hydrogen_bonds_accepted": 0, "angle_from_the_leaving_atom": 104}, {"atoms": "Si2–Si4", "group": "SiH₃", "length_ang": 2.353, "bond_order": 0.93, "charge": 0.33, "angle_from_the_leaving_atom": 115}], "highest_filled_eV": -9.265, "lowest_empty_eV": 0.773}, "etchant_with_its_waters": {"molecules": "F⁻ + 4 H₂O", "highest_filled_eV": -11.175, "imaginary_modes_counted_as_real_per_cm": ["52i", "10i"]}}, "mechanism": "associative: the centre takes a new group, and the bond breaks afterwards", "lowest_path_found": [{"point": "the reactants' complex", "molecules": "Si₃H₈O₂ + F⁻ + 4 H₂O", "free_energy_at_25_C_kJ_per_mol": {"ωB97M-V": 26.9, "PBE0-D3(BJ)": 18.1, "r²SCAN-D4": 15.1, "LC-ωPBE-D3(BJ)": 30.4, "CCSD(T)": 31.1, "ωB97M-V in C-PCM": 16.6}, "energy_without_thermal_terms_by_ωB97M-V_kJ_per_mol": -53.6, "centre": "Si2", "centre's_charge": 1.09, "centre's_neighbours": [{"atoms": "Si2–Si5", "group": "SiH₃, which leaves", "length_ang": 2.364, "bond_order": 0.9, "charge": 0.28}, {"atoms": "Si2–O1", "group": "OH", "length_ang": 1.647, "bond_order": 0.79, "charge": -0.95, "hydrogen_bonds_accepted": 0, "angle_from_the_leaving_atom": 110}, {"atoms": "Si2–O3", "group": "OH", "length_ang": 1.652, "bond_order": 0.77, "charge": -0.94, "hydrogen_bonds_accepted": 0, "angle_from_the_leaving_atom": 110}, {"atoms": "Si2–Si4", "group": "SiH₃", "length_ang": 2.352, "bond_order": 0.94, "charge": 0.34, "angle_from_the_leaving_atom": 111}]}, {"point": "saddle 1", "what": "Between the two ends of its descents, Si2–F6 forms.", "unstable_mode_per_cm": "34i", "that_mode_mostly_changes": ["Si2–F6"], "free_energy_at_25_C_kJ_per_mol": {"ωB97M-V": 56.0, "PBE0-D3(BJ)": 60.3, "r²SCAN-D4": 53.7, "LC-ωPBE-D3(BJ)": 64.9, "CCSD(T)": 64.2, "ωB97M-V in C-PCM": 48.5}, "energy_without_thermal_terms_by_ωB97M-V_kJ_per_mol": -30.7, "centre": "Si2", "centre's_charge": 1.08, "centre's_neighbours": [{"atoms": "Si2–Si5", "group": "SiH₃, which leaves", "length_ang": 2.347, "bond_order": 0.91, "charge": 0.31}, {"atoms": "Si2–O1", "group": "OH", "length_ang": 1.676, "bond_order": 0.73, "charge": -0.94, "hydrogen_bonds_accepted": 0, "angle_from_the_leaving_atom": 108}, {"atoms": "Si2–O3", "group": "OH", "length_ang": 1.692, "bond_order": 0.67, "charge": -0.88, "hydrogen_bonds_accepted": 1, "angle_from_the_leaving_atom": 112}, {"atoms": "Si2–Si4", "group": "SiH₃", "length_ang": 2.34, "bond_order": 0.94, "charge": 0.36, "angle_from_the_leaving_atom": 115}, {"atoms": "Si2–F6", "group": "F", "length_ang": 2.438, "bond_order": 0.12, "charge": -0.73, "hydrogen_bonds_accepted": 1, "angle_from_the_leaving_atom": 75}]}, {"point": "intermediate 1", "what": "an adduct", "molecules": "Si₃H₈O₂F⁻ + 4 H₂O", "free_energy_at_25_C_kJ_per_mol": {"ωB97M-V": 38.5, "PBE0-D3(BJ)": 44.3, "r²SCAN-D4": 38.4, "LC-ωPBE-D3(BJ)": 48.8, "CCSD(T)": 46.5, "ωB97M-V in C-PCM": 31.5}, "energy_without_thermal_terms_by_ωB97M-V_kJ_per_mol": -48.5, "centre": "Si2", "centre's_charge": 1.13, "centre's_neighbours": [{"atoms": "Si2–Si5", "group": "SiH₃, which leaves", "length_ang": 2.356, "bond_order": 0.91, "charge": 0.3}, {"atoms": "Si2–O1", "group": "OH", "length_ang": 1.705, "bond_order": 0.67, "charge": -0.88, "hydrogen_bonds_accepted": 1, "angle_from_the_leaving_atom": 122}, {"atoms": "Si2–O3", "group": "OH", "length_ang": 1.764, "bond_order": 0.57, "charge": -0.9, "hydrogen_bonds_accepted": 1, "angle_from_the_leaving_atom": 93}, {"atoms": "Si2–Si4", "group": "SiH₃", "length_ang": 2.355, "bond_order": 0.91, "charge": 0.31, "angle_from_the_leaving_atom": 120}, {"atoms": "Si2–F6", "group": "F", "length_ang": 1.893, "bond_order": 0.34, "charge": -0.65, "hydrogen_bonds_accepted": 1, "angle_from_the_leaving_atom": 84}]}, {"point": "saddle 2", "what": "Between the two ends of its descents, Si2–Si5 breaks.", "unstable_mode_per_cm": "65i", "that_mode_mostly_changes": ["Si2–Si5"], "free_energy_at_25_C_kJ_per_mol": {"ωB97M-V": 52.4, "PBE0-D3(BJ)": 56.2, "r²SCAN-D4": 50.4, "LC-ωPBE-D3(BJ)": 77.7, "CCSD(T)": 64.0, "ωB97M-V in C-PCM": 40.7}, "energy_without_thermal_terms_by_ωB97M-V_kJ_per_mol": -33.7, "centre": "Si2", "centre's_charge": 1.49, "centre's_neighbours": [{"atoms": "Si2–Si5", "group": "SiH₃, which leaves", "length_ang": 3.254, "bond_order": 0.22, "charge": -0.24}, {"atoms": "Si2–O1", "group": "OH", "length_ang": 1.644, "bond_order": 0.76, "charge": -0.9, "hydrogen_bonds_accepted": 1, "angle_from_the_leaving_atom": 87}, {"atoms": "Si2–O3", "group": "OH", "length_ang": 1.668, "bond_order": 0.71, "charge": -0.89, "hydrogen_bonds_accepted": 1, "angle_from_the_leaving_atom": 80}, {"atoms": "Si2–Si4", "group": "SiH₃", "length_ang": 2.323, "bond_order": 0.92, "charge": 0.31, "angle_from_the_leaving_atom": 74}, {"atoms": "Si2–F6", "group": "F", "length_ang": 1.653, "bond_order": 0.56, "charge": -0.62, "hydrogen_bonds_accepted": 0, "angle_from_the_leaving_atom": 174}], "other_imaginary_modes_counted_as_real_per_cm": ["48i"]}, {"point": "intermediate 2", "what": "an intermediate with the bond broken and a new group on the centre", "molecules": "Si₂H₅O₂F + SiH₃⁻ + 4 H₂O", "free_energy_at_25_C_kJ_per_mol": {"ωB97M-V": 36.0, "PBE0-D3(BJ)": 37.8, "r²SCAN-D4": 30.2, "LC-ωPBE-D3(BJ)": 61.4, "CCSD(T)": 44.7, "ωB97M-V in C-PCM": 24.2}, "energy_without_thermal_terms_by_ωB97M-V_kJ_per_mol": -43.5, "centre": "Si2", "centre's_charge": 1.59, "centre's_neighbours": [{"atoms": "Si2–Si5", "group": "SiH₃, which leaves", "length_ang": 4.19, "bond_order": 0, "charge": -0.24}, {"atoms": "Si2–O1", "group": "OH", "length_ang": 1.633, "bond_order": 0.78, "charge": -0.92, "hydrogen_bonds_accepted": 1, "angle_from_the_leaving_atom": 44}, {"atoms": "Si2–O3", "group": "OH", "length_ang": 1.63, "bond_order": 0.79, "charge": -0.94, "hydrogen_bonds_accepted": 0, "angle_from_the_leaving_atom": 140}, {"atoms": "Si2–Si4", "group": "SiH₃", "length_ang": 2.342, "bond_order": 0.9, "charge": 0.27, "angle_from_the_leaving_atom": 69}, {"atoms": "Si2–F6", "group": "F", "length_ang": 1.63, "bond_order": 0.6, "charge": -0.6, "hydrogen_bonds_accepted": 0, "angle_from_the_leaving_atom": 115}]}, {"point": "saddle 3", "what": "Between the two ends of its descents, H11 moves from O1 to Si5.", "unstable_mode_per_cm": "928i", "that_mode_mostly_changes": ["O1–H11", "Si5–H11"], "free_energy_at_25_C_kJ_per_mol": {"ωB97M-V": 35.9, "PBE0-D3(BJ)": 34.6, "r²SCAN-D4": 22.6, "LC-ωPBE-D3(BJ)": 58.1, "CCSD(T)": 44.9, "ωB97M-V in C-PCM": 25.3}, "energy_without_thermal_terms_by_ωB97M-V_kJ_per_mol": -34.0, "note": "By ωB97M-V, with the thermal terms, it lies under a neighbouring minimum, and so is no barrier from that side.", "centre": "Si2", "centre's_charge": 1.59, "centre's_neighbours": [{"atoms": "Si2–Si5", "group": "SiH₃, which leaves", "length_ang": 4.12, "bond_order": 0, "charge": -0.07}, {"atoms": "Si2–O1", "group": "OH", "length_ang": 1.614, "bond_order": 0.84, "charge": -0.97, "hydrogen_bonds_accepted": 1, "angle_from_the_leaving_atom": 41}, {"atoms": "Si2–O3", "group": "OH", "length_ang": 1.638, "bond_order": 0.77, "charge": -0.94, "hydrogen_bonds_accepted": 0, "angle_from_the_leaving_atom": 137}, {"atoms": "Si2–Si4", "group": "SiH₃", "length_ang": 2.344, "bond_order": 0.89, "charge": 0.26, "angle_from_the_leaving_atom": 72}, {"atoms": "Si2–F6", "group": "F", "length_ang": 1.635, "bond_order": 0.59, "charge": -0.6, "hydrogen_bonds_accepted": 0, "angle_from_the_leaving_atom": 118}], "other_changing_bonds": [{"atoms": "O1–H11", "length_ang": 1.17, "bond_order": 0.45}, {"atoms": "Si5–H11", "length_ang": 1.915, "bond_order": 0.46}]}, {"point": "the products' complex", "molecules": "Si₂H₄O₂F⁻ + SiH₄ + 4 H₂O", "free_energy_at_25_C_kJ_per_mol": {"ωB97M-V": -71.7, "PBE0-D3(BJ)": -54.1, "r²SCAN-D4": -73.3, "LC-ωPBE-D3(BJ)": -52.0, "CCSD(T)": -64.9, "ωB97M-V in C-PCM": -81.7}, "energy_without_thermal_terms_by_ωB97M-V_kJ_per_mol": -149.1, "centre": "Si2", "centre's_charge": 1.55, "centre's_neighbours": [{"atoms": "Si2–Si5", "group": "SiH₄, which leaves", "length_ang": 4.233, "bond_order": 0, "charge": 0.57}, {"atoms": "Si2–O1", "group": "OH", "length_ang": 1.648, "bond_order": 0.74, "charge": -0.94, "hydrogen_bonds_accepted": 0}, {"atoms": "Si2–O3", "group": "O", "length_ang": 1.585, "bond_order": 0.99, "charge": -1.08, "hydrogen_bonds_accepted": 2}, {"atoms": "Si2–Si4", "group": "SiH₃", "length_ang": 2.347, "bond_order": 0.89, "charge": 0.26}, {"atoms": "Si2–F6", "group": "F", "length_ang": 1.653, "bond_order": 0.56, "charge": -0.61, "hydrogen_bonds_accepted": 0}]}], "barrier": {"at_25_C_kJ_per_mol": {"ωB97M-V": 56.0, "PBE0-D3(BJ)": 60.3, "r²SCAN-D4": 53.7, "LC-ωPBE-D3(BJ)": 77.7, "CCSD(T)": 64.2, "ωB97M-V in C-PCM": 48.5}, "range_over_the_methods_kJ_per_mol": 29.2, "that_range_as_percent_of_ωB97M-V's_barrier": 52, "by_ωB97M-V_it_runs": "from the separate reactants to saddle 1", "its_parts_by_ωB97M-V_kJ_per_mol": {"energy_in_a_vacuum": -79.2, "the_continuum": 48.5, "zero_point_energy": 17.8, "thermal_enthalpy": -7.8, "minus_T_times_entropy": 76.6}, "the_same_rise_by_the_structures'_B3LYP-D4_kJ_per_mol": 60.7, "the_same_rise_in_repeats_kJ_per_mol": {"ωB97M-V/def2-QZVPPD": 57.4, "ωB97M-V by Psi4": 55.9}}, "rates": [{"celsius": 25, "barrier_by_ωB97M-V_kJ_per_mol": 56.0, "log10_of_the_rate_per_second_with_1_mol_per_L_of_etchant": {"ωB97M-V": 3.0, "PBE0-D3(BJ)": 2.2, "r²SCAN-D4": 3.4, "LC-ωPBE-D3(BJ)": -0.8, "CCSD(T)": 1.5, "ωB97M-V in C-PCM": 4.3}, "log10_of_the_dilute_rate_constant_from_the_separate_reactants_by_ωB97M-V_L_per_mol_s": 3.0}, {"celsius": 80, "barrier_by_ωB97M-V_kJ_per_mol": 69.2, "log10_of_the_rate_per_second_with_1_mol_per_L_of_etchant": {"ωB97M-V": 2.6, "PBE0-D3(BJ)": 2.0, "r²SCAN-D4": 3.0, "LC-ωPBE-D3(BJ)": -0.6, "CCSD(T)": 1.4, "ωB97M-V in C-PCM": 3.7}}], "net_reaction": {"about": "That bond's reaction with the neutral reagent, between separate molecules in the continuum with no explicit water, each at 1 mol/L but for water, which is pure. Against eight measured equilibria, ωB97M-V's net reactions are 28 kJ/mol (109%) too favourable for the four in which HF replaces a borate's OH, and 6 (47%) off on average for the rest. Against the NBS tables (Wagman et al., J. Phys. Chem. Ref. Data 11, Suppl. 2, 1982), ωB97M-V in SMD hydrates a lone HF 14 kJ/mol (43%) too weakly, and a water 4 kJ/mol (16%) too strongly, which by itself makes the side with HF too high.", "smiles": "F + O[Si](O)([SiH3])[SiH3] >> O[Si](O)(F)[SiH3] + [SiH4]", "free_energy_at_25_C_kJ_per_mol": {"ωB97M-V": -163.4, "PBE0-D3(BJ)": -140.1, "r²SCAN-D4": -158.7, "LC-ωPBE-D3(BJ)": -147.7, "CCSD(T)": -158.3, "ωB97M-V in C-PCM": -165.0}, "energy_without_thermal_terms_by_ωB97M-V_kJ_per_mol": -156.4}, "starts_in_the_search": 9132, "series": ["Si–SiH₃, with OH or SiH₃ on the centre, in which what changes is the number of SiH₃ groups on the centre", "Si(SiH₃)–SiH₃, with H or OH on the centre, in which what changes is the number of OH groups on the centre", "Si(SiH₃)–SiH₃, with OH or F on the centre, in which what changes is the number of F groups on the centre", "M(OH)₂ with two M′H₃ groups, one of which leaves, in which what changes is the elements M and M′", "Si(SiH₃)(OH)₂–SiH₃ with each etchant"], "structures_ang": {"the separate cluster": ["O -1.272 -1.494 0.429", "Si -0.250 -0.180 0.429", "O -0.117 0.490 1.946", "Si -1.259 1.321 -1.077", "Si 1.951 -0.820 -0.104", "H -1.014 -2.288 0.924", "H -0.899 0.903 2.347", "H -2.605 1.724 -0.587", "H -0.422 2.542 -1.217", "H -1.409 0.693 -2.417", "H 2.867 0.349 -0.034", "H 1.998 -1.378 -1.482", "H 2.433 -1.861 0.844"], "the reactants' complex": ["O -0.641 -1.693 0.116", "Si -1.544 -0.592 -0.711", "O -1.639 0.874 0.047", "Si -3.740 -1.434 -0.760", "Si -0.693 -0.310 -2.898", "F 1.857 -1.396 0.323", "O 0.565 2.321 0.376", "O 2.604 0.840 -0.731", "O 1.985 -0.750 2.826", "O 1.032 1.794 3.044", "H 0.363 -1.577 0.176", "H -0.807 1.427 0.141", "H -3.783 -2.750 -1.456", "H -4.278 -1.623 0.616", "H -4.649 -0.506 -1.487", "H -1.586 0.579 -3.693", "H -0.619 -1.618 -3.608", "H 0.670 0.290 -2.918", "H 0.744 2.197 1.340", "H 1.304 1.837 -0.070", "H 2.484 0.769 -1.690", "H 2.335 -0.052 -0.368", "H 2.908 -0.838 3.106", "H 1.975 -1.017 1.862", "H 1.734 2.346 3.420", "H 1.418 0.881 2.996"], "saddle 1": ["O -1.615 -0.818 -1.807", "Si -1.270 0.200 -0.521", "O -0.754 -0.899 0.658", "Si -3.310 1.217 0.009", "Si 0.441 1.659 -1.193", "F -0.805 1.587 1.430", "O 1.433 1.400 2.648", "O 1.513 -2.225 -0.039", "O 3.150 -0.507 1.559", "O 0.722 -2.011 -2.687", "H -0.836 -1.274 -2.209", "H -0.569 -0.397 1.472", "H -3.746 0.871 1.389", "H -3.220 2.698 -0.095", "H -4.414 0.795 -0.906", "H 1.669 1.515 -0.369", "H 0.855 1.433 -2.612", "H -0.005 3.078 -1.114", "H 0.545 1.489 2.179", "H 1.213 1.188 3.567", "H 0.662 -1.829 0.280", "H 1.525 -3.128 0.314", "H 2.613 -1.109 1.003", "H 2.507 0.143 1.926", "H 0.600 -2.884 -3.089", "H 1.096 -2.191 -1.791"], "intermediate 1": ["O -1.070 0.191 1.176", "Si 0.514 -0.404 0.966", "O -0.042 -2.063 0.740", "Si 1.767 -0.722 2.934", "Si 1.592 -0.338 -1.128", "F 1.105 1.390 1.090", "O -1.760 2.155 -2.289", "O -0.003 3.321 -0.403", "O -2.666 -0.189 -1.053", "O -1.454 -2.676 -1.494", "H -1.093 1.139 1.377", "H -0.521 -2.446 1.491", "H 1.575 -2.058 3.575", "H 1.448 0.300 3.974", "H 3.229 -0.598 2.658", "H 1.093 0.778 -1.980", "H 3.052 -0.094 -0.935", "H 1.479 -1.583 -1.942", "H -1.139 2.531 -1.627", "H -2.064 1.305 -1.896", "H 0.443 2.626 0.136", "H 0.714 3.767 -0.876", "H -2.170 -0.045 -0.213", "H -2.308 -1.047 -1.372", "H -0.902 -2.499 -0.687", "H -0.817 -2.741 -2.221"], "saddle 2": ["O -1.295 -0.219 0.714", "Si -0.325 -1.539 0.580", "O 1.301 -1.243 0.803", "Si -0.967 -3.208 -0.902", "Si 0.486 -0.459 -2.381", "F -0.613 -2.187 2.072", "O 1.346 2.746 -0.069", "O -0.971 1.241 3.066", "O -1.207 2.020 -0.710", "O 1.689 1.232 2.198", "H -0.289 2.341 -0.511", "H 1.711 -0.985 -0.043", "H -1.852 -2.660 -1.961", "H -1.721 -4.316 -0.232", "H 0.234 -3.820 -1.526", "H 0.844 -1.267 -3.621", "H -0.700 0.301 -2.966", "H 1.527 0.647 -2.544", "H 1.881 2.323 -0.758", "H 1.519 2.213 0.749", "H -1.207 0.720 2.264", "H 0.795 1.320 2.603", "H -1.411 2.096 2.945", "H -1.197 1.805 -1.657", "H -1.246 0.558 0.087", "H 1.669 0.338 1.798"], "intermediate 2": ["O -0.861 -1.037 1.487", "Si -1.285 -1.798 0.106", "O -2.531 -1.037 -0.619", "Si 0.549 -2.209 -1.291", "Si 2.307 -0.902 2.068", "F -1.935 -3.241 0.496", "O -1.312 1.753 1.467", "O 1.205 2.243 0.412", "O 0.254 1.932 -2.126", "O -2.246 1.559 -1.179", "H 0.151 -1.040 1.729", "H -2.450 -0.073 -0.859", "H 1.463 -3.212 -0.689", "H 0.075 -2.726 -2.604", "H 1.298 -0.947 -1.525", "H 2.979 0.291 1.381", "H 3.300 -1.958 1.599", "H 2.897 -0.667 3.453", "H 0.339 2.090 0.866", "H -1.214 0.785 1.592", "H 0.694 2.013 -1.240", "H 1.777 1.516 0.720", "H -1.371 1.714 -1.626", "H 0.608 1.114 -2.508", "H -2.915 2.012 -1.714", "H -1.775 1.823 0.605"], "saddle 3": ["O -0.677 -1.034 1.347", "Si -1.275 -1.824 0.072", "O -2.544 -1.052 -0.619", "Si 0.376 -2.409 -1.486", "Si 2.382 -0.814 1.679", "F -1.961 -3.223 0.570", "O -1.393 1.621 1.608", "O 1.070 2.550 0.783", "O 0.387 1.907 -1.791", "O -2.209 1.572 -1.103", "H 0.485 -0.983 1.480", "H -2.450 -0.086 -0.835", "H 1.361 -3.360 -0.911", "H -0.241 -3.042 -2.684", "H 1.105 -1.191 -1.933", "H 2.924 0.609 1.689", "H 3.285 -1.407 0.618", "H 3.060 -1.337 2.929", "H 0.206 2.249 1.165", "H -1.173 0.659 1.597", "H 0.726 2.125 -0.885", "H 1.722 1.912 1.123", "H -1.291 1.719 -1.456", "H 0.774 1.044 -2.003", "H -2.812 2.039 -1.699", "H -1.838 1.756 0.745"], "the products' complex": ["O -1.174 -0.416 1.278", "Si -1.525 -1.167 -0.146", "O -1.391 -0.253 -1.434", "Si -0.359 -3.200 -0.277", "Si 2.066 -0.753 2.057", "F -3.097 -1.644 0.042", "O -0.688 2.234 1.074", "O 1.676 2.480 -0.347", "O 0.997 0.582 -2.170", "O -2.245 2.240 -1.222", "H 1.369 -2.011 2.417", "H -1.977 1.277 -1.341", "H -0.434 -3.986 0.985", "H -0.925 -4.049 -1.363", "H 1.080 -2.986 -0.589", "H 1.946 -0.503 0.604", "H 3.505 -0.890 2.404", "H 1.497 0.382 2.821", "H 0.203 2.336 0.662", "H -0.960 0.557 1.240", "H 1.480 1.785 -1.029", "H 2.493 2.188 0.084", "H 0.894 0.943 -3.063", "H 0.081 0.251 -1.909", "H -3.206 2.223 -1.098", "H -1.307 2.380 0.319"]}, "run_times": ["search by a learned potential (OrbMol-v2) plus a model of solvation (26 atoms): 533 s on 32 vCPUs (Intel Xeon).", "convergence of saddles, with the descents to their ends, by B3LYP-D4 in C-PCM water, in PySCF, 4 runs (26 atoms): 486 to 861 s each on 8 vCPUs (AMD EPYC, Intel Xeon).", "relaxation of the lowest candidates by B3LYP-D4 in C-PCM water, in PySCF, 4 runs (26 atoms): 387 to 615 s each on 8 vCPUs (AMD EPYC).", "vibrations by B3LYP-D4 in C-PCM water, in PySCF, 7 runs (26 atoms): 627 to 1,013 s each on 16 vCPUs (AMD EPYC, Intel Xeon).", "def2-TZVPD single points in PySCF, in four functionals in SMD water, and in ωB97M-V also in C-PCM and a vacuum, 14 runs (2 to 26 atoms): 11 to 1,322 s each on 4 vCPUs (AMD EPYC, Intel Xeon).", "search by a learned potential (OrbMol-v2) plus a model of solvation, 2 runs (13 atoms): 25 to 417 s each on 16 vCPUs (AMD EPYC).", "relaxation of the lowest candidates by B3LYP-D4 in C-PCM water, in PySCF, 5 runs (2 to 13 atoms): 12 to 125 s each on 4 vCPUs (AMD EPYC).", "vibrations by B3LYP-D4 in C-PCM water, in PySCF, 5 runs (2 to 13 atoms): 7 to 368 s each on 4 vCPUs (AMD EPYC).", "search by a learned potential (OrbMol-v2) plus a model of solvation, 3 runs (2 to 10 atoms): 11 to 263 s each on 4 vCPUs (AMD EPYC).", "ωB97M-V/def2-QZVPPD single point in SMD water, in PySCF, 7 runs (26 atoms): 214 to 258 s each on 16 vCPUs (AMD EPYC, Intel Xeon).", "ωB97M-V/def2-QZVPPD single point in SMD water, in PySCF, 2 runs (13 atoms): 90 to 96 s each on 4 vCPUs (AMD EPYC, Intel Xeon)."]}